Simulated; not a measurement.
{"formula": "SrNi5Sn3", "space_group": "Cmcm", "property": "optical response and colour of a metal", "method": {"name": "r²SCAN", "program": "dft", "known_error": "In our tests on 21 metals, its reflectance near 633 nm missed the measured one by 4 percentage points in the median, but by 19 to 28 in copper, TiN and AuAl₂, and in an earlier test by 38 in VN."}, "notes": ["The spectrum is that of independent particles, without local fields or spin–orbit coupling. The free electrons' damping isn't calculated, but taken as 0.1 eV. The transitions between bands are smeared by 0.1 eV, and their lifetimes, which would smooth peaks and dips, are left out.", "A reflectance is a flat surface's at normal incidence, and the colour is that of its mirror reflection in daylight. They and ε are means over polarisations. The film is free-standing and has that mean ε, and the sunlight is AM1.5G. The sphere is far smaller than the wavelength, and a value for a range is a mean over photon energy.", "The lowest plasmon is taken as the first energy at which ε₁ rises through zero with an ε₂ under 2, or under 5 if that zero is sharp. The strongest peak of energy loss can lie far higher. Over 8 eV ε₁ often grazes zero, so the plasmon can be many eV wide, and another zero could have counted. Its energy hasn't been tested against measurement."], "values": {"unscreened_plasma_energy_of_free_electrons_eV": 2.88, "least_unscreened_plasma_energy_over_polarisations_eV": 2.38, "polarisation_of_plasmon_and_onset": "along a", "lowest_plasmon_eV": 13.93, "interband_onset_eV": null, "reflectance_percent": {"450 nm": 44, "550 nm": 52, "633 nm": 56, "650 nm": 57}, "permittivity_at_633_nm": {"ε1": -4.8, "ε2": 13}, "interband_ε2": {"0.5 eV": 75, "0.75 eV": 52, "1 eV": 38, "1.25 eV": 28, "1.5 eV": 19, "2 eV": 13, "3 eV": 8.0, "5 eV": 6.9}, "plasmonic_quality_−ε1/ε2_at_633_nm": 0.36, "colour_CIELAB": {"L*": 77, "a*": 1, "b*": 8, "C*": 8}, "sunlight_absorbed_by_an_opaque_piece_percent": 41, "daylight_through_a_10_nm_film_percent": 35, "width_of_hyperbolic_range_eV": 0.0, "absorption_of_a_small_sphere_in_water_um2_per_um3": {"400 to 700 nm": 25, "700 to 1350 nm": 6.0}, "mean_interband_ε2_from_800_to_2500_nm": 39}, "structure": {"cell": {"a": 4.055, "b": 12.811, "c": 12.384}, "sites": [["Sr", "4c", 0, 0.1984, 0.25], ["Ni", "4a", 0, 0, 0], ["Ni", "8f", 0, 0.1785, 0.573], ["Ni", "8f", 0, 0.4555, 0.1389], ["Sn", "4c", 0, 0.9213, 0.25], ["Sn", "8f", 0, 0.3702, 0.5437]], "relaxed_in": "r²SCAN", "starting_structure": "a guess, made by putting other elements into a known structure and scaling its cell"}, "ground_state": {"method": "r²SCAN", "program": "dft", "energy_above_hull_meV_per_atom": 70, "magnetic_order": "none"}, "notes_on_the_results": {"notes": ["The free electrons' plasma energy is 2.88 eV (3.6 along a, 2.6 along b and 2.4 along c). The plasmon is given for light polarised along a, where the crystal conducts best. That polarisation's ε₁ first rises through zero at 3.59 eV, but with an ε₂ of 7.0 that is too damped to count as a plasmon. The lowest zero that is sharp, or has little loss, is the plasmon at 13.93 eV.", "For light polarised along a, the ε₂ of the transitions between bands is already over 1 at 0.3 eV, the lowest energy that is looked at, so no onset is given. A clear window, in which it stays under 1 just above the plasmon, is looked for only where the plasmon lies under 5 eV.", "At 633 nm, depending on the polarisation, it reflects 57% along a, 56% along b and 54% along c, a contrast of 3 points.", "The absorption of a small sphere of it in water has no strong, clear peak between 0.5 and 5 eV, but rises to 65 μm² per μm³ by 5 eV. The sphere's plasmon needs ε₁ near −3.5 and a small ε₂.", "From 5.93 eV to 6.48 eV, ε₁ is negative for one polarisation and positive for another, and that is the widest of several such stretches. But to count as hyperbolic it has to be larger in size than ε₂ in both, and no such range is 0.05 eV wide. Within that stretch it comes nearest at 6.01 eV, where ε is −0.27 + 4.6i along a, −0.20 + 5.8i along b and 0.28 + 5.1i along c."]}, "run_times": {"this_property": ["r²SCAN single point with independent-particle optics (18 atoms, 192 k-points, 299 bands, k·p interpolation between the k-points): 60 s on 16 vCPUs (AMD EPYC)."]}}